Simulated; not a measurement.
{"formula": "TiAl", "space_group": "P4/mmm", "property": "relaxed structure and ground state", "method": {"name": "vdW-DF3-opt2", "program": "VASP 6.6.1", "in_general": "The crystal is relaxed with density functional theory in VASP, a plane-wave PAW code, using vdW-DF3-opt2, a nonlocal van der Waals functional, with spin. DFT starts from a learned potential's guess (PET-MAD or PET-OMat) where that lies near the starting structure, and from the starting structure too where the guess goes far. A few collinear magnetic orders are tried wherever a moment survives, and the relaxation keeps the starting symmetry unless such an order lowers it. All this is at 0 K, for perfectly ordered crystals, without zero-point energy, spin–orbit coupling or a Hubbard U. VASP gives the energies, forces and stresses, and our own optimiser moves the atoms and the cell, with the stress corrected for the finite cutoff."}, "structure": {"cell": {"a": 2.803, "c": 4.055}, "sites": [["Ti", "1a", 0, 0, 0], ["Al", "1d", 0.5, 0.5, 0.5]], "relaxed_in": "vdW-DF3-opt2", "starting_structure": "a calculated one from the Materials Project", "before_relaxation": {"space_group": "P4/mmm", "cell": {"a": 2.811, "c": 4.066}, "sites": [["Ti", "1a", 0, 0, 0], ["Al", "1d", 0.5, 0.5, 0.5]]}}, "values": {"volume_Å3_per_atom": 15.93, "density_g_per_cm3": 3.9, "formation_energy_eV_per_atom": -0.408, "band_gap_eV": 0.0, "magnetic_order": "none"}, "notes_on_the_results": {"notes": ["Relaxed TiAl: space group P4/mmm, 2 atoms in the primitive cell, 15.93 Å³ per atom, 3.90 g/cm³", "Neighbours: Ti has 4 Ti at 2.80 Å and 8 Al at 2.84 Å [cuboctahedron]. Al has 4 Al at 2.80 Å and 8 Ti at 2.84 Å [cuboctahedron].", "Formation energy: −0.408 eV per atom, from ω-Ti (space group P6/mmm; vdW-DF3-opt2 puts this form 12 meV per atom lower than hcp Ti) and fcc Al (space group Fm-3m).", "Magnetism: no moments. No lower state came from starting with parallel or opposed spins.", "Band gap (vdW-DF3-opt2): none, so it is a metal. The density of states at the Fermi level, averaged over about 0.1 eV, is 0.89 per eV per atom."]}, "run_times": {"this_calculation": ["VASP, vdW-DF3-opt2 single point, 9 runs (light settings): from 11 s (2 atoms, 150 k-points, spin-polarised) to 58 s (2 atoms, 1,210 k-points) on 16 vCPUs, summing to 4.3 min.", "The learned potential PET-OMat, finite-difference Hessian to precondition DFT's relaxation, 2 runs (2 atoms): 11 s each on 4 vCPUs (AMD EPYC).", "VASP, vdW-DF3-opt2 relaxation, 2 runs (2 atoms, 3 steps): 50 s (1,372 k-points) and 71 s (3,388 k-points) on 16 vCPUs.", "VASP, vdW-DF3-opt2 single point with band energies (2 atoms, 1,372 k-points, bands at 298 k-points): 20 s on 16 vCPUs (AMD EPYC).", "Together these used 1.8 vCPU-hours."]}}